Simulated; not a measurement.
{"formula": "Y8PtIn2", "space_group": "C2/m", "property": "Bader charges", "method": {"name": "r²SCAN, with Bader's analysis of the density", "program": "our DFT code", "known_error": "In our tests on over 100 crystals, our DFT code's and VASP's mean charges of an element differed by 0.01 e in the median, and by about 0.3 e at most, in perchlorates, where our DFT code's match a calculation with all the electrons."}, "notes": ["Sites are numbered by element in the order of the structure's list, and are given only where an element's atoms differ by 0.05 e or more.", "A Bader charge is not an oxidation state: in a salt it's usually smaller, and in an alloy it also counts how the atoms share the space.", "Our own script averages the atoms' charges, and gives any maximum of the density on a bond between two like atoms of a non-metal or metalloid to those atoms.", "Electrons between the atoms, as in an electride, count as an atom's unless the density has a maximum there.", "The values leave out spin–orbit coupling."], "structure": {"cell": {"a": 19.268, "b": 5.083, "c": 6.717, "beta": 105.76}, "sites": [["Y", "4i", 0.0894, 0, 0.4497], ["Y", "4i", 0.1481, 0, 0.9892], ["Y", "4i", 0.2843, 0, 0.6802], ["Y", "4i", 0.4792, 0, 0.2138], ["Pt", "2a", 0, 0, 0], ["In", "4i", 0.3189, 0, 0.2506]], "relaxed_in": "r²SCAN", "starting_structure": "a calculated one from the Alexandria database"}, "values": {"mean_charges_e": {"Y": 1.03, "Pt": -3.23, "In": -2.5}, "charges_of_unlike_sites_e": {"Y1": 0.99, "Y2": 1.06, "Y3": 1.11, "Y4": 0.96}, "mean_basin_volumes_Å3": {"Y": 23.2, "Pt": 43.0, "In": 44.1}}, "ground_state": {"method": "r²SCAN", "program": "our DFT code", "energy_above_hull_meV_per_atom": 88, "magnetic_order": "none"}, "run_times": {"this_property": ["Our DFT code, r²SCAN single point with Bader charges (11 atoms, 288 k-points): 20 s on 16 vCPUs (Intel Xeon)."]}}